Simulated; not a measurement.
{"formula": "Y2Cu(SO4)2(TeO3)2", "space_group": "P-1", "property": "effective masses", "method": {"name": "r²SCAN without spin–orbit coupling or phonons, as the bare bands' conductivity masses, averaged over each edge's carriers at 300 K", "program": "The DFT code and BoltzTraP2 26.3.1"}, "notes": ["A carrier's mass is the harmonic mean over directions.", "The distance to the next band is the least at one k-point, among the states within 0.1 eV of the edge.", "The moments are held in their order, which a real crystal may have lost at 300 K. Another order, even of nearly the same energy, can halve or double a heavy mass.", "Values are capped at 50 mₑ. A heavier mass is only rough, and the interpolation's noise can make it far too light.", "The remaining notes are on the crystal's structure and ground state.", "r²SCAN can choose the wrong magnetic order, or give one to a crystal that really has none."], "caution": "Some of these results are doubtful; see the notes after them.", "structure": {"cell": {"a": 5.163, "b": 7.848, "c": 8.132, "alpha": 62.34, "beta": 74.1, "gamma": 85.29}, "sites": [["Y", "2i", 0.0677, 0.2505, 0.5206], ["Cu", "1a", 0, 0, 0], ["Te", "2i", 0.4923, 0.728, 0.1528], ["S", "2i", 0.2565, 0.7461, 0.7507], ["O", "2i", 0.147, 0.5843, 0.7393], ["O", "2i", 0.1412, 0.7438, 0.9368], ["O", "2i", 0.1772, 0.9212, 0.5934], ["O", "2i", 0.2527, 0.928, 0.1562], ["O", "2i", 0.2539, 0.5602, 0.3885], ["O", "2i", 0.2707, 0.1863, 0.7568], ["O", "2i", 0.4477, 0.2607, 0.2861]], "relaxed_in": "r²SCAN", "starting_structure": "a measured one from the Crystallography Open Database"}, "values": {"electron_mass_mₑ": "over 50", "electron_masses_by_direction_mₑ": {"at 16° from the normal to the bc plane": 38, "at 34° from the normal to the ac plane": "over 50", "at 31° from c": "over 50"}, "electron_density_of_states_mass_mₑ": 19, "effective_density_of_conduction_states_at_300_K_per_cm3": 2.1e+21, "distance_to_the_next_conduction_band_of_its_spin_eV": 2.08, "hole_mass_mₑ": "over 50", "hole_masses_by_direction_mₑ": {"at 11° from b": 46, "at 9° from the normal to the ab plane": "over 50", "at 10° from a": "over 50"}, "hole_density_of_states_mass_mₑ": 18, "effective_density_of_valence_states_at_300_K_per_cm3": 1.9e+21, "distance_to_the_next_valence_band_of_its_spin_eV": 0.29}, "ground_state": {"method": "r²SCAN", "program": "dft", "energy_above_hull_meV_per_atom": 0, "magnetic_order": "antiferromagnetic"}, "notes_on_the_results": {"notes": ["Electrons: 38.3 mₑ at 16° from the normal to the bc plane, 220 at 34° from the normal to the ac plane and 1500 at 31° from c, with a harmonic mean of 96. Their density-of-states mass, with all bands and valleys, is 19.2 mₑ. At the edge's own wavevector, the next band of its spin lies 2.34 eV higher. Among the states within 0.1 eV of the edge, that vertical distance falls to about 2.08 eV.", "Holes: 45.8 mₑ at 11° from b, 130 at 9° from the normal to the ab plane and 490 at 10° from a, with a harmonic mean of 95. Their density-of-states mass, with all bands and valleys, is 17.8 mₑ. At the edge's own wavevector, the next band of its spin lies 0.32 eV lower. Among the states within 0.1 eV of the edge, that vertical distance falls to about 0.29 eV.", "The gap of these bands, 1.68 eV, is well under HSE06's, 4.35, but HSE06 can overstate the gaps of such compounds, so either may be the nearer.", "The magnetic cell is twice as large as the crystal's primitive cell. That folds the bands, so the next band can be the same one, brought from another wavevector.", "The remaining notes are on the crystal's structure and ground state.", "Without a U, the gap in r²SCAN of a compound with moments on an open d shell can be several times too narrow."], "on_the_method": {"known_error": "We have no test on magnets or on bands as narrow as its electrons' and holes', whose masses depend strongly on the functional, and whose real carriers often hop as small polarons."}}, "run_times": {"this_property": ["r²SCAN single point with band energies, 5 runs (42 atoms, 80 k-points, spin-polarised): from 49 s (bands at 2 k-points) to 4.3 min (bands at 320 k-points) on 16 vCPUs, summing to 12 min.", "BoltzTraP2, band interpolation and Boltzmann transport (42 atoms, 6 bands, 51 irreducible k-points): 3 s on 4 vCPUs (AMD EPYC).", "Together these used 3.3 vCPU-hours."]}}